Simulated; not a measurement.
{"series": "the step X• + NH₃ → X–NH₂ + H (X is the site's own atom), at the dangling bonds in a stack of Si₂N₂O on Si(001)", "what_changes": "the site", "about": "These values are gathered from the members' own records, and the series may have further members that aren't given here. A pair of members is compared in the methods that have both. The methods disagree on it if two put it in opposite orders, each by more than any stated margin, and it's otherwise too close to tell if one is within that margin. Signs are counted likewise. A percentage is null where the mean size is within the margin. Agreement between methods doesn't show that they're right.", "quantities": [{"quantity": "the top's height over the separated reactants, with the site neutral, any molecule in the gas and any carrier at the band edge of Si, in eV", "methods_and_checks": ["Plane-wave PAW DFT, with waves that fade out about a cutoff of 510 eV and end at 561, the one k-point (¼, ¼, ¼) and 0.01 eV of Gaussian smearing. A learned potential proposed each route, and r²SCAN and HSE06 each relaxed its ends and its elastic band, unless a member's note says otherwise. The other hybrids are single points on HSE06's path, and the other functionals on r²SCAN's. Each member has its own lowest route, so the partner atoms can differ, as well as what the series changes. A route has a start and an end. Each is this route's own local minimum, with the reactants or the products side by side, and their lowest form can lie well under it. A site alone was relaxed once from the clean stack's structure, with no search for lower forms. Against 10 measured activation energies of H₂'s reaction with dangling bonds and of the H's loss, with zero-point terms, HSE06 was 0.35 eV off on average (16% of their size). That missed our marks, but beat predicting no change between like cases. The others' mean misses were: HISS 0.36 eV (17%), r²SCAN 0.39 eV (18%). At the Si and Ge of a channel, its barriers counted from H₂ in the gas were on average 0.33 eV too low (21%), and its energies to free an H atom 0.48 eV too high (18%). Some of the measured barriers count from H₂ dissolved in the oxide, which could move that first error by 0.1 eV (6%) either way. Those are all in Si, SiGe, SiC or SiO₂, and no other material's, passivant's or step's energy was checked."], "members": [{"member": "a dangling bond on Si, backed by three Si (a centre of the Pb family), at H119, 0.8 Å into the Si from interface 1, Si(001) under Si₂N₂O", "note": "In HSE06 the step between the relaxed ends differs from its name, as Si104–N128 also forms, Si190–N245 also forms and Si115–N245 is bonded at both ends. In HSE06 and r²SCAN the H that is given off ends bonded to Si189, and not as a free atom. In r²SCAN the step between the relaxed ends differs from its name, as Si190–N245 also forms and Si115–N245 is bonded at both ends. In r²SCAN another route's end, with the products placed otherwise, lies 0.14 eV under this one's, so the barrier from there is that much higher. The two paths differ in whether N128–Si189 and Si104–N128 change, so some of the functionals' spread may come from that. HSE06's end relaxed to another structure than r²SCAN's, with an atom over 0.7 Å away, so their reaction energies and the barriers from there can't be compared.", "HSE06": 1.69, "HISS": 1.74, "LC-ωPBE": 1.76, "r²SCAN": 1.33, "r²SCAN+rVV10": 1.06, "RPBE": 2.21}, {"member": "a dangling bond on Si, backed by two N and one O, at H176, 3.4 Å into the amorphous Si₂N₂O from interface 2, Si(001) under Si₂N₂O", "note": "In HSE06 and r²SCAN the step between the relaxed ends differs from its name, as Si193–N245 also forms and Si175–N245 is bonded at both ends. In HSE06 and r²SCAN the H that is given off ends bonded to Si10, and not as a free atom. In HSE06 the program warned that an end may lie above its minimum, which would make the barrier from it too low.", "HSE06": 1.87, "HISS": 1.83, "LC-ωPBE": 1.96, "r²SCAN": 1.58, "r²SCAN+rVV10": 1.28, "RPBE": 2.62}], "agreement": {"margin": 0.05, "all methods": {"on_each_member's_sign": {"agree": 2, "disagree": 0}, "on_each_pair's_order": {"agree": 1, "disagree": 0}}, "HISS against HSE06": {"on_each_member's_sign": {"agree": 2, "disagree": 0}, "on_each_pair's_order": {"agree": 1, "disagree": 0}, "mean_difference": 0.005, "mean_absolute_difference_as_percent_of_the_mean_size": 2.5, "mean_absolute_difference_in_changes_between_members_as_percent_of_their_mean_size": 50.0}, "LC-ωPBE against HSE06": {"on_each_member's_sign": {"agree": 2, "disagree": 0}, "on_each_pair's_order": {"agree": 1, "disagree": 0}, "mean_difference": 0.08, "mean_absolute_difference_as_percent_of_the_mean_size": 4.5, "mean_absolute_difference_in_changes_between_members_as_percent_of_their_mean_size": 11.1}, "r²SCAN against HSE06": {"on_each_member's_sign": {"agree": 2, "disagree": 0}, "on_each_pair's_order": {"agree": 1, "disagree": 0}, "mean_difference": -0.325, "mean_absolute_difference_as_percent_of_the_mean_size": 18.3, "mean_absolute_difference_in_changes_between_members_as_percent_of_their_mean_size": 38.9}, "r²SCAN+rVV10 against HSE06": {"on_each_member's_sign": {"agree": 2, "disagree": 0}, "on_each_pair's_order": {"agree": 1, "disagree": 0}, "mean_difference": -0.61, "mean_absolute_difference_as_percent_of_the_mean_size": 34.3, "mean_absolute_difference_in_changes_between_members_as_percent_of_their_mean_size": 22.2}, "RPBE against HSE06": {"on_each_member's_sign": {"agree": 2, "disagree": 0}, "on_each_pair's_order": {"agree": 1, "disagree": 0}, "mean_difference": 0.635, "mean_absolute_difference_as_percent_of_the_mean_size": 35.7, "mean_absolute_difference_in_changes_between_members_as_percent_of_their_mean_size": 127.8}}}]}